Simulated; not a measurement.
{"reaction": "InHMe2 → InMe2 + H", "what": "Loss of H from hydridodimethylindium as a radical, in the gas", "ligands": {"Me": "methyl"}, "about": "Each species is calculated as one uncharged molecule in vacuum, in its lowest form found, whatever its form in a real solid, liquid or vapour. Molecules are chosen to fill series, and some have never been made.", "series": ["Loss of H from MHMe2 as a radical, in the gas", "Loss of X from InMe2X as a radical, in the gas", "Loss of H from InHZ2 as a radical, in the gas", "Loss of H from InHₙMe₃₋ₙ as a radical, in the gas"], "method": {"program": "The DFT code, in Gaussian basis sets, with all electrons and scalar relativity (X2C).", "structures": "Shapes, conformers and spins were searched with the learned potential OrbMol-v2. The lowest few of each spin were then relaxed in PBE0-D3(BJ), which also gave the harmonic vibrations. That used x2c-TZVPPall on C and H, and the energies' basis on other atoms.", "energies": "Single points on those structures, each with a search for lower electronic states, in x2c-TZVPPall (quadruple zeta from K on) with added diffuse functions, and with no counterpoise correction. Open shells are unrestricted, and so is a singlet where that lowers it. Each species has the spin that is lowest in ωB97M-V, which is the main method. ωB97M(2) is a double hybrid.", "CCSD(T)": "On restricted Hartree–Fock orbitals, in x2c-TZVPPall, plus MP2's change on going to x2c-QZVPPall with added diffuse functions. Hf to Hg instead have cc-pwCVTZ-PP and cc-pwCVQZ-PP, with core potentials. The valence is correlated, with any shells just under it, and the rest is frozen. It isn't extrapolated to a complete basis.", "thermal_terms": "An ideal gas at 1 bar, of rigid rotors with PBE0-D3(BJ)'s unscaled harmonic vibrations. The entropy of modes under about 100 cm⁻¹ is damped by Grimme's formula. Only one conformer counts, so entropies and free energies of floppy molecules are rough. All the methods share these terms, and the spin–orbit shift.", "charges_and_bond_orders": "Intrinsic charges and spin populations come from the DFT code's own form of intrinsic atomic orbitals, and bond orders are Wiberg–Mayer indices in similar orbitals.", "spin_orbit_coupling": "Its shift is that of self-consistent two-component PBE0, in a triple-zeta basis with spin–orbit core potentials on heavy atoms. A light degenerate radical has its first-order lowering instead, and a free F, Cl or Br atom has its hydride's shift plus that lowering (an atom's from the DFT code's built-in PBE atom)."}, "check_against_measurements": "This reaction counts as unchecked, as the check had too few cases like it. On 36 measured main-group bond enthalpies (nearly all to H, halogens or alkyls, and none of them to Ga or In), ωB97M-V is off by a mean of 10 kJ/mol (3.1%), and passes the marks that were set beforehand.", "check_of_the_search": "Of 139 random reactions that were searched again, with 2.5 times the effort and other random starts, 0 of 263 species and 2 of 32 saddles came out over 4 kJ/mol lower. The largest fall in a barrier was 41 kJ/mol (13%). The reaction enthalpies moved by a mean of 0.1 kJ/mol (0.04%). That leaves out 1 whose repeat hadn't ended.", "products_less_reactants": {"enthalpy_at_298_K_kJ_per_mol": {"ωB97M-V": 301.2, "PBE0-D3(BJ)": 285.1, "r²SCAN-D4": 285.5, "ωB97M(2)": 298.6, "CCSD(T)": 298.4}, "agreement": "The 5 values agree on its sign. They span 16 kJ/mol, or 5% of ωB97M-V's.", "its_parts_kJ_per_mol": {"ωB97M-V electronic energy": 314.4, "spin–orbit shift": 0.0, "PBE0-D3(BJ) zero-point energy": -18.3, "heating to 298 K": 5.1}, "PBE0-D3(BJ)_entropy_at_298_K_J_per_mol_K": 117, "ωB97M-V_Gibbs_energy_at_1_bar_kJ_per_mol": {"298 K": 266, "500 K": 242, "700 K": 218}, "D3(BJ)_dispersion's_part_of_PBE0's_value_kJ_per_mol": 0.5}, "the_broken_bond_in_PBE0-D3(BJ)": {"ligand": "H", "distances_Å": {"In–H": 1.738}, "bond_order": 0.9, "relaxed_force_constant_N_per_m": 178, "ligand's_intrinsic_charge_e": -0.2, "ligand's_Bader_charge_e": -0.39, "electronic_energy_to_part_the_unrelaxed_fragments_kJ_per_mol": 299, "their_relaxation_afterwards_kJ_per_mol": {"the rest": -2, "the ligand": 0}}, "ceilings_on_the_rate": {"method": "A rough ceiling, as no path was searched: the equilibrium constant, times the rate at which the two products would rejoin if every collision of hard spheres 5 Å across did so, and at most kT/h. A barrier to rejoining, a change of spin or the need to line up makes the real rate lower, perhaps by powers of ten. It's the forward rate alone, in the high-pressure limit, so a small molecule at a reactor's pressure can be far slower, and a surface far faster. The rates aren't checked against measurements, and an error of 10 kJ/mol changes one 8-fold at 300 °C. The methods share their entropies, whose error can be tenfold too, and isn't in the spread.", "200 °C": {"log10_of_the_rate_per_s": {"ωB97M-V": -16.5, "PBE0-D3(BJ)": -14.7, "r²SCAN-D4": -14.8, "ωB97M(2)": -16.2, "CCSD(T)": -16.2}, "spread_across_methods_in_powers_of_ten": 1.8, "in_ωB97M-V": {"set_by": "the products' parting", "ΔH_kJ_per_mol": 303, "log10_of_the_prefactor_of_exp(−ΔH/RT)_per_s": 16.9}}, "300 °C": {"log10_of_the_rate_per_s": {"ωB97M-V": -10.7, "PBE0-D3(BJ)": -9.2, "r²SCAN-D4": -9.3, "ωB97M(2)": -10.5, "CCSD(T)": -10.5}, "spread_across_methods_in_powers_of_ten": 1.5, "in_ωB97M-V": {"set_by": "the products' parting", "ΔH_kJ_per_mol": 304, "log10_of_the_prefactor_of_exp(−ΔH/RT)_per_s": 16.9}}, "400 °C": {"log10_of_the_rate_per_s": {"ωB97M-V": -6.6, "PBE0-D3(BJ)": -5.4, "r²SCAN-D4": -5.4, "ωB97M(2)": -6.4, "CCSD(T)": -6.4}, "spread_across_methods_in_powers_of_ten": 1.3, "in_ωB97M-V": {"set_by": "the products' parting", "ΔH_kJ_per_mol": 304, "log10_of_the_prefactor_of_exp(−ΔH/RT)_per_s": 17.0}}}, "species": [{"species": "InHMe2", "name": "hydridodimethylindium", "formula": "C2H7In", "spin": "singlet", "starts_relaxed": {"by the learned potential": 16, "by DFT, until clearly higher": 1}, "in_PBE0-D3(BJ)": {"bonds_to_the_centre": [{"ligand": "H", "count": 1, "distances_Å": {"In–H": 1.738}, "bond_order": 0.9, "relaxed_force_constant_N_per_m": 178, "ligand's_intrinsic_charge_e": -0.2}, {"ligand": "Me", "count": 2, "distances_Å": {"In–C": 2.158}, "bond_order": 0.87, "relaxed_force_constant_N_per_m": 190, "ligand's_intrinsic_charge_e": -0.33}], "angles_degrees": {"C–In–C": [120], "C–In–H": [119, 121]}, "centre's_charge_e": {"intrinsic": 0.86, "Bader": 1.19}, "dipole_moment_D": 0.58, "highest_filled_level_eV": -7.2, "orbital_gap_eV": 5.99, "zero_point_energy_kJ_per_mol": 199.5, "entropy_at_298_K_J_per_mol_K": 337, "strongest_harmonic_infrared_bands_[cm⁻¹,km/mol]": [[330, 43], [450, 137], [707, 136], [740, 63], [1764, 290]], "atoms_Å": "In 0.000 0.000 0.000; H -0.787 -0.810 -1.321; C -1.087 1.377 1.258; H -1.017 1.059 2.300; H -0.637 2.370 1.189; H -2.137 1.447 0.980; C 2.093 -0.374 0.373; H 2.431 0.105 1.291; H 2.689 0.008 -0.460; H 2.279 -1.447 0.442"}}, {"species": "InMe2", "name": "dimethylindium", "formula": "C2H6In", "spin": "doublet", "⟨S²⟩_in_ωB97M-V": 0.754, "starts_relaxed": {"by the learned potential": 16, "by DFT, until clearly higher": 1}, "in_PBE0-D3(BJ)": {"bonds_to_the_centre": [{"ligand": "Me", "count": 2, "distances_Å": {"In–C": 2.196}, "bond_order": 0.87, "relaxed_force_constant_N_per_m": 154, "ligand's_intrinsic_charge_e": -0.31}], "angles_degrees": {"C–In–C": [118]}, "centre's_charge_e": {"intrinsic": 0.63, "Bader": 0.77}, "centre's_intrinsic_spin_population": 0.71, "dipole_moment_D": 0.25, "highest_filled_level_eV": -4.88, "orbital_gap_eV": 2.68, "zero_point_energy_kJ_per_mol": 181.3, "entropy_at_298_K_J_per_mol_K": 340, "strongest_harmonic_infrared_bands_[cm⁻¹,km/mol]": [[467, 48], [718, 47], [3043, 39], [3134, 24], [3164, 14]], "atoms_Å": "In 0.000 0.000 0.000; C 1.225 0.946 -1.559; H 1.843 1.720 -1.097; H 1.878 0.186 -1.992; H 0.613 1.384 -2.345; C 0.968 -0.555 1.892; H 0.259 -0.539 2.718; H 1.372 -1.564 1.794; H 1.788 0.138 2.093"}}, {"species": "H", "name": "hydrogen atom", "formula": "H", "smiles": "[H]", "spin": "doublet", "⟨S²⟩_in_ωB97M-V": 0.75}], "run_times": ["search over shapes, conformers and spins, with the learned potential OrbMol-v2, 2 runs (9 to 10 atoms): 20 to 23 s each on 4 vCPUs (AMD EPYC).", "PBE0-D3(BJ) relaxations and vibrations, in the DFT code, 3 runs (1 to 10 atoms): 4 to 87 s each on 4 vCPUs (AMD EPYC, Intel Xeon).", "single points in four functionals, with PBE0's charges and bond orders, in the DFT code, 3 runs (1 to 10 atoms): 7 to 70 s each on 4 vCPUs (AMD EPYC, Intel Xeon).", "PBE0 single points without and with spin–orbit coupling, in the DFT code, 3 runs (1 to 10 atoms): 3 to 22 s each on 4 vCPUs (AMD EPYC).", "CCSD(T) in a triple-zeta basis, and MP2 in a quadruple-zeta one, in the DFT code, 2 runs (9 to 10 atoms): 32 to 49 s each on 8 vCPUs (AMD EPYC).", "CCSD(T) in a triple-zeta basis, and MP2 in a quadruple-zeta one, in the DFT code (1 atoms): 2 s on 4 vCPUs (AMD EPYC).", "PBE0-D3(BJ) single points of the two unrelaxed fragments, in the DFT code (9 atoms): 6 s on 4 vCPUs (AMD EPYC)."]}